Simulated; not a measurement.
{"step": "SiH2OC(CF3)(CHC(CF3)(O))* → hfac* + SiH2*", "abbreviations": {"hfac": "hexafluoroacetylacetonate, C5HO2F6"}, "face": "Ir(100)", "about": "Part of a network of reactions for the thermal atomic layer deposition of Ir on itself. The slab was cut from the crystal at rev-vdW-DF2's lattice (a = 3.859 Å), and is 7.7 Å thick, with its lowest 60% of atoms held. In rev-vdW-DF2 its surface energy is 22% above that of the lowest face that was tried, (111). In rev-vdW-DF2's tests of this slab with Cl, CO and an adatom, a finer k-mesh than the energies' moved an energy of adsorption by up to 0.009 eV (0.5%), a wider cell (where the site was the same) by 0.02 eV (0.9%), and more held layers by 0.06 eV (3.3%), where the percentages are of those energies' mean size. This face is as it was cut. A real clean Ir(100) takes on a denser, nearly hexagonal top layer, which many adsorbates undo, and which wasn't calculated.", "method": "Plane-wave PAW DFT in our DFT code. rev-vdW-DF2 made the structures and vibrations, from starts that learned potentials proposed, and r²SCAN+rVV10, optB88-vdW and RPBE are single points on those structures. optB88-vdW is close kin to rev-vdW-DF2, so their agreement shows little, and RPBE has no dispersion, so it binds large fragments too weakly. A star marks what is adsorbed. Each fragment is alone in its cell on a clean face, where a film that grows is crowded and rough. Energies are electronic, with no zero-point energy unless they say so. The slab is Ir125, with its lowest 75 atoms held, in a cell of 1.86 nm² by 25 Å, with a dipole correction. Its k-mesh is 2×2 shifted for structures and 3×3 shifted for energies, which are extrapolated from a Gaussian smearing of 0.2 eV. Each energy had a search for lower electronic states. rev-vdW-DF2's also tested for a magnet, and the other methods have spin only where it found one. Wavenumbers are with the slab held still, so by the reduced mass the stretch of a bond to one of its atoms is too low, by up to about half where that atom is much the lighter. Reactants and products are each at their lowest found, and apart, from runs that aren't among those timed here. Atoms count as bonded within 1.22 times the sum of their covalent radii plus 0.1 Å, and hollows of different stacking aren't told apart.", "search": "The learned potential PET-MAD began 18 scans and 40 guesses with the bonds half made, and refined the lowest, which it also tried at 24 other places. Another learned potential climbed from 32 copies of the lowest tops. DFT tried 2 of the lowest paths, and a lower one may exist. Moves between sites and conformers are taken to be faster than the step. One calculator jumped between all these structures, which is the likely cause of any warning on its trajectory's energy.", "known_errors": ["Against 15 barriers of small molecules on Ru, Rh, Ir and NiAl, derived from measurements (three are those of functionals that match molecular beams, one of them RPBE), the mean absolute error was 0.41 eV (46% of the mean size) in rev-vdW-DF2, 0.50 (55%) in r²SCAN+rVV10, 0.35 (39%) in optB88-vdW and 0.16 (18%) in RPBE. On average rev-vdW-DF2 put the 7 from the gas 0.56 eV (77%) too low, the 5 splittings on the surface 0.29 eV (31%) too low and the 3 recombinations 0.28 eV (22%) too high. In rev-vdW-DF2, 29 differences between them of over 0.2 eV (0.87 on average) were 58% off, and 86% had the right sign. So rev-vdW-DF2 missed our pass mark (0.2 eV and 25%, with differences under 50% off and 85% right in sign). RPBE met it. Trends between faces are barely tested. No measured case had a halogen, a precursor or a large ligand, or was on Mo or a silicide.", "A random 162 steps were searched again on PET-MAD alone, about three times as hard and from another seed. In rev-vdW-DF2 its top was over 0.1 eV lower (about 14% of a typical barrier) in 24, and that much higher in 11. Only 10 of the lower ones were converged saddles that lead to the products, and those were at most 0.5 eV lower.", "As a test of the program alone, VASP made r²SCAN+rVV10 single points on the same structures for 1099 steps of smaller fragments without spin. Its barriers differed from our DFT code's by a mean 0.004 eV (0.6% of their mean size), and by at most 0.03."], "outcome": "The top is a saddle that was converged on DFT's forces, with a negative curvature along its mode. DFT relaxations from its two sides gave the structures before and after it. Those could stop at 0.05 eV/Å, so either may be a shelf and no true minimum. The saddle's mode hardly changes the reacting O–Si distance, so it's mainly another motion, such as a turn, a slide or an approach to the slab.", "top_above_the_reactants_eV": {"rev-vdW-DF2": 0.41, "r²SCAN+rVV10": 0.38, "optB88-vdW": 0.46, "RPBE": 0.55, "range": "0.17 eV, 38% of their mean size (0.08 eV without RPBE)"}, "reaction_energy_eV": {"rev-vdW-DF2": -0.07, "r²SCAN+rVV10": -0.09, "optB88-vdW": -0.03, "RPBE": -0.23, "range": "0.20 eV, 190% of their mean size (0.06 eV without RPBE)", "signs": "too near zero to tell"}, "rates": {"about": "By transition-state theory, at kT/h over the highest in free energy of the top and the two sides, with no tunnelling, diffusion or count of equivalent paths. Where two fragments meet, a constant is per site, and is to be multiplied by both coverages. The adsorbate's atoms vibrate harmonically on a rigid slab, with imaginary modes and those under 50 cm⁻¹ raised to that, which understates the entropy of what is loosely bound.", "°C": [200, 300, 400], "forward": {"rev-vdW-DF2_zero_point_change_to_the_top_eV": -0.09, "rev-vdW-DF2_prefactor_over_the_top_at_300_°C_per_s": "4.6e+12", "log10_rate_constant_per_s": {"rev-vdW-DF2": [9.2, 9.8, 10.3], "r²SCAN+rVV10": [9.5, 10.1, 10.5], "optB88-vdW": [8.6, 9.4, 9.9], "RPBE": [7.7, 8.6, 9.2], "range": [1.8, 1.5, 1.3], "range_without_RPBE": [0.9, 0.7, 0.6]}}, "backward": {"rev-vdW-DF2_zero_point_change_to_the_top_eV": -0.04, "rev-vdW-DF2_prefactor_over_the_top_at_300_°C_per_s": "1.2e+12", "log10_rate_constant_per_s": {"rev-vdW-DF2": [7.4, 8.2, 8.8], "r²SCAN+rVV10": [7.5, 8.3, 8.9], "optB88-vdW": [7.3, 8.1, 8.7], "RPBE": [4.2, 5.6, 6.6], "range": [3.3, 2.7, 2.3], "range_without_RPBE": [0.2, 0.2, 0.2]}}}, "in_rev-vdW-DF2": {"apart": {"SiH2OC(CF3)(CHC(CF3)(O))*": "O to 1 Ir; C to 1 Ir (×2); C to 2 Ir; Si to 2 Ir", "hfac*": "O to 1 Ir (×2); C to 1 Ir (×2); C to 2 Ir", "SiH2*": "Si to 2 Ir"}, "along_the_path": {"before": {"eV_against_the_top_on_the_structures_mesh": -0.3, "parting_O6–Si7_Å": 1.72, "bonded": "O to 2 Ir; C to 1 Ir (×3); Si to 1 Ir"}, "top": {"eV_against_the_top_on_the_structures_mesh": 0.0, "parting_O6–Si7_Å": 1.79, "bonded": "O to 2 Ir; C to 1 Ir (×3); O to 1 Ir; Si to 2 Ir"}, "after": {"eV_against_the_top_on_the_structures_mesh": -1.52, "parting_O6–Si7_Å": 2.8, "bonded": "O to 2 Ir; C to 1 Ir (×3); O to 1 Ir; Si to 4 Ir; H to 2 Ir"}}, "at_the_top": {"bonds_to_the_slab_Å": {"O1–Ir(s)": [2.14, 2.29], "C2–Ir(s)": [2.35], "C3–Ir(s)": [2.16], "C5–Ir(s)": [2.1], "O6–Ir(s)": [2.23], "Si7–Ir(s)": [2.33, 2.67]}, "own_bonds_Å": {"O1–C2": 1.36, "C2–C3": 1.45, "C3–C5": 1.5, "C5–O6": 1.46, "O6–Si7": 1.79, "Si7–H8": 1.5, "Si7–H9": 1.57, "C5–C10": 1.54, "C10–F11": 1.36, "C10–F12": 1.35, "C10–F13": 1.35, "C2–C14": 1.55, "C14–F15": 1.36, "C14–F16": 1.34, "C14–F17": 1.35}, "bader_charge_e": -0.36, "bader_charges_e": {"O1": -0.97, "C2": 0.52, "C3": -0.08, "C5": 0.35, "O6": -1.17, "Si7": 2.32, "C10": 1.77, "F11": -0.61, "F12": -0.63, "F13": -0.63, "C14": 1.78, "F15": -0.61, "F16": -0.64, "F17": -0.64}, "work_function_eV": {"clean": 5.81, "with_it": 5.77}, "d_band_centre_of_the_bonded_atoms_when_clean_eV": -2.03, "largest_move_of_a_slab_atom_Å": 0.15, "wavenumbers_cm-1": "311i 43 56 63 67 70 85 124 138 183 198 216 243 261 295 324 338 366 373 395 424 468 490 512 517 545 578 603 613 631 669 698 717 774 798 828 893 914 967 1061 1076 1080 1118 1133 1177 1192 1241 1351 1622 2099 2990", "structure_Å": "O1 0.00 0.00 1.70; C2 -1.10 -0.72 2.03; C3 -2.49 -0.30 2.10; H4 -3.08 -0.95 2.77; C5 -2.99 1.11 2.00; O6 -4.44 1.19 2.10; Si7 -5.67 -0.10 1.99; H8 -5.59 -0.82 3.30; H9 -6.95 0.80 2.04; C10 -2.49 2.02 3.13; F11 -2.91 1.54 4.33; F12 -1.15 2.09 3.17; F13 -2.97 3.28 3.02; C14 -0.75 -1.78 3.10; F15 -0.75 -1.16 4.31; F16 0.46 -2.34 2.94; F17 -1.67 -2.78 3.16; Ir(s) 0.40 -1.30 0.05; Ir(s) 0.34 1.57 0.06; Ir(s) -2.41 -1.22 0.14; Ir(s) -2.40 1.57 0.03; Ir(s) -5.09 1.59 0.01; Ir(s) -5.13 -1.22 0.02"}}, "notes": ["Whatever has over nine atoms other than H is in a wider cell than the rest. Each energy is taken against its own cell's clean slab.", "Past the top further bonds part, to give hfac* + SiH* + H*, so the path doesn't end at the equation's products, and any backward rate follows only from detailed balance."], "run_times": ["a search for a fragment's poses with the learned potential PET-MAD (142 atoms): 1,823 s on 16 vCPUs (Intel Xeon).", "a search for a step's saddles with the learned potential PET-MAD (142 atoms): 3,512 s on 16 vCPUs (AMD EPYC).", "rev-vdW-DF2 search for a saddle and its ends in our DFT code, with the learned potential PET-MAD choosing the steps (142 atoms): 3,164 s on 16 vCPUs (AMD EPYC).", "rev-vdW-DF2 relaxation of a slab in our DFT code (125 atoms): 186 s on 16 vCPUs (Intel Xeon).", "a run of our DFT code that needed more memory, 2 runs (125 to 142 atoms): 265 to 450 s each on 16 vCPUs (AMD EPYC, Intel Xeon).", "rev-vdW-DF2 single point on a slab in our DFT code, with a search for lower electronic states, 2 runs (125 to 142 atoms): 411 to 863 s each on 32 vCPUs (AMD EPYC, Intel Xeon).", "r²SCAN+rVV10 single point on a slab in our DFT code, with a search for lower electronic states, 2 runs (125 to 142 atoms): 405 to 1,033 s each on 16 vCPUs (AMD EPYC, Intel Xeon).", "optB88-vdW single point on a slab in our DFT code, with a search for lower electronic states, 2 runs (125 to 142 atoms): 155 to 172 s each on 16 vCPUs (AMD EPYC).", "RPBE single point on a slab in our DFT code, with a search for lower electronic states, 2 runs (125 to 142 atoms): 219 to 231 s each on 16 vCPUs (AMD EPYC, Intel Xeon).", "rev-vdW-DF2 single point on a slab in our DFT code, with a search for lower electronic states (125 atoms): 291 s on 16 vCPUs (Intel Xeon).", "searches for saddles and their ends with a learned potential, and not DFT (142 atoms): 11 s on one shared H100.", "rev-vdW-DF2 force constants of an adsorbate by finite differences in our DFT code, 3 runs (142 atoms): 1,350 to 3,277 s each on 16 vCPUs (AMD EPYC, Intel Xeon)."]}